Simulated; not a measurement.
{"material": "amorphous SiO₂/largely crystalline HfO₂ with an oxide layer of 75% Ti and 25% Hg", "family": "dipole layers between amorphous silica and largely crystalline hafnia", "design": {"dopant": "Ti", "codopant": "Hg", "share": 25}, "added_cations_1e14_per_cm2": {"Hg": 1.81, "Ti": 5.44}, "method": "Learned potentials made this structure. NEP89 quenched the two films, and PET-MAD relaxed them, and then, with every mass set to 25 u, melted the middle of the stack at 5000 K, held it at 3200 K for 4.5 ps, cooled it to 1400 K in 9 ps and then to 100 K, and relaxed it. r²SCAN at 500 eV (PAW, Γ point, dipole correction) then relaxed it for up to 12 steps, towards 0.12 eV/Å. Atoms tagged 0 stayed where the potentials put them, and those tagged 2 moved as one body. The undoped stacks' and crystalline oxides' values were calculated beforehand in the DFT code, with the same PAW files. A threshold shift is the vacuum step of a blank, which is the same stack with a layer of HfO₂, less this stack's.", "check_against_measurements": "This method missed its check: for six elements, differences between mean shifts were 0.32 V off, where 0.25 was allowed and predicting no change gives 0.44. That supports a large change's direction, and not its size. The other quantities are unchecked. No measured shift was compared for Hg. Measured with Ti alone, in other stacks: about +0.25 V for 1 nm of its oxide (Maeng et al., Applied Physics Letters 96, 082905, 2010).", "limits": "There is no silicon channel, gate metal or fixed charge, and the layer was put at the interface by hand. The potentials have no explicit long-range electrostatics. PET-MAD's energies favour large dipoles more than r²SCAN's do, so it probably exaggerates differences between layers. The slab's free faces can set its gap. The melt's height is fixed by an assumed volume for each oxide, which the added thickness mostly repeats.", "note": "This is one small glass. Its step scatters from glass to glass by 0.6 to 1.2 V, depending on the layer, so only the mean of many is a prediction. A state's shares are as the DFT code divides it among the atoms, and another division would give other shares.", "zero_of_the_shifts": "The blank only adds HfO₂ to HfO₂, which should shift nothing, yet its vacuum step lies 0.26 ± 0.05 V from that of the stack with no layer, for an unknown cause. So the zero of these shifts is unsure by about that much, and those from the blank were mostly more negative than the measured ones.", "threshold_shift_of_all_cells_V": {"mean": -0.39, "standard_error": 0.068, "cells": 112, "mean_from_the_stack_with_no_layer": -0.12}, "r2SCAN": {"vacuum_step_hafnia_less_silica_eV": -1.674, "slab_gap_eV": 3.273, "highest_filled_state_shares": {"O": 0.91, "Si": 0.01, "Hf": 0.02, "Ti": 0.0, "Hg": 0.06}, "lowest_empty_state_shares": {"O": 0.21, "Si": 0.0, "Hf": 0.03, "Ti": 0.74, "Hg": 0.02}, "threshold_shift_V": 0.503, "largest_force_left_eV_per_angstrom": 0.098, "dopants": {"Hg": {"effective_coordination_number": 2.12, "oxygen_bond_angstrom": 2.022, "share_of_its_oxygens_on_Si": 0.25, "share_of_its_oxygens_on_Hf": 0.75}, "Ti": {"effective_coordination_number": 4.25, "oxygen_bond_angstrom": 1.862, "share_of_its_oxygens_on_Si": 0.25, "share_of_its_oxygens_on_Hf": 0.67}}, "Si_O_Si_bridges": 43, "oxygens_on_one_Si": 10, "O_O_bonds": 0}, "structure_from_the_learned_potentials": {"cell_angstrom": [10.5, 10.5, 29.0], "elements": "O O O O O Si Si O O O O O O O Si O O Si O O O Si Si Si Si O O Si O O O Si O Si O O O O O O O Si O O O Si O Si O O Si Si O O Si O Si O O Si Si O O O Si O Si O O Si O Si Hf Hf Hf Hf Hf O O O O Hf O O Hf O Hf Hf Hf O O O O Hf O Hf O O O O O O O O O O O O O O O Hf Hf O Hf O Hf O O O Hf O Hf O O O O Hf O Hf O Hf Hf Hf O O O O O O O O O Hf Ti Ti O O O O Hg Ti O O O O Ti O Hg O O Ti Ti O O O", "tags": "1110111100111110000111101000101100000110110110000100000100101100011000012121212121222121221112221112222122112112122122121111221111112122122122111111111111111111111111", "positions_angstrom": [[8.279, 8.578, 18.471], [8.982, 6.244, 13.879], [2.471, 4.686, 9.914], [6.349, 4.383, 5.758], [6.856, 9.084, 9.048], [3.283, 5.368, 11.15], [6.513, 1.911, 14.055], [2.161, 6.061, 12.06], [3.03, 7.819, 6.11], [0.044, 4.913, 8.488], [10.38, 0.419, 9.768], [9.422, 1.413, 12.062], [7.591, 0.008, 10.998], [4.5, 6.403, 10.84], [4.33, 7.866, 16.776], [4.617, 9.996, 6.278], [5.6, 1.878, 5.764], [1.66, 4.864, 8.544], [2.139, 3.711, 7.512], [3.849, 4.099, 11.993], [6.864, 7.945, 11.325], [8.369, 0.213, 12.409], [2.634, 9.879, 9.048], [7.954, 4.515, 6.022], [6.146, 6.519, 10.879], [3.749, 8.804, 8.459], [10.024, 2.492, 7.444], [2.183, 3.877, 5.891], [5.001, 2.556, 10.211], [4.959, 3.397, 7.837], [1.749, 0.372, 13.195], [10.223, 1.736, 10.672], [3.728, 3.622, 5.461], [8.817, 10.15, 6.158], [9.662, 0.844, 5.426], [1.021, 2.878, 5.296], [1.15, 9.013, 8.456], [5.941, 2.744, 12.783], [6.553, 6.42, 9.306], [2.187, 6.271, 7.949], [8.598, 5.318, 17.92], [4.66, 2.723, 11.779], [5.723, 0.973, 8.236], [9.257, 8.62, 9.951], [3.222, 0.965, 8.716], [6.803, 7.678, 8.309], [1.872, 5.429, 5.483], [10.202, 9.527, 8.94], [5.679, 7.827, 7.14], [3.658, 8.323, 18.209], [5.149, 3.364, 6.209], [10.038, 2.383, 5.816], [9.385, 9.998, 7.659], [8.171, 4.303, 7.637], [5.798, 0.552, 6.654], [2.422, 10.031, 10.687], [9.48, 3.697, 8.385], [8.848, 3.365, 5.276], [1.282, 1.987, 11.131], [4.233, 8.568, 6.945], [7.703, 9.019, 10.422], [9.496, 2.972, 9.872], [7.244, 10.468, 6.275], [8.555, 5.945, 5.505], [9.135, 7.288, 6.225], [3.735, 1.442, 12.086], [4.603, 2.005, 8.753], [8.223, 7.359, 7.584], [0.26, 7.228, 6.402], [1.817, 6.752, 6.438], [8.934, 8.699, 5.423], [2.283, 0.836, 11.739], [0.921, 1.348, 23.288], [1.06, 7.95, 15.875], [3.516, 3.098, 22.203], [2.236, 6.568, 18.499], [8.764, 6.598, 22.18], [10.029, 3.385, 16.352], [2.399, 4.847, 21.908], [7.516, 5.209, 15.701], [7.644, 4.849, 21.895], [4.642, 4.749, 19.468], [4.886, 3.102, 23.677], [7.329, 10.092, 23.713], [6.181, 1.347, 23.299], [0.82, 10.113, 19.648], [3.517, 6.6, 22.2], [9.581, 5.449, 15.969], [8.762, 10.098, 22.179], [2.073, 3.096, 23.724], [9.272, 1.23, 17.938], [3.497, 6.329, 20.028], [7.178, 0.349, 16.72], [6.181, 4.848, 23.297], [10.131, 3.098, 23.655], [0.925, 4.846, 23.29], [6.14, 9.756, 19.378], [7.057, 7.854, 14.37], [9.568, 7.542, 16.055], [4.926, 1.354, 21.718], [4.926, 8.348, 21.716], [7.33, 6.598, 23.711], [2.072, 6.598, 23.717], [7.616, 2.615, 15.024], [7.645, 8.348, 21.892], [10.173, 1.352, 21.698], [8.889, 10.257, 20.112], [1.919, 9.93, 16.152], [10.174, 8.352, 21.7], [6.817, 1.647, 19.113], [5.558, 6.849, 16.879], [6.182, 8.346, 23.295], [6.696, 5.94, 13.956], [7.329, 3.099, 23.713], [0.925, 8.349, 23.288], [4.012, 2.942, 20.032], [3.514, 10.101, 22.2], [4.885, 10.101, 23.672], [1.028, 8.302, 17.939], [2.07, 10.099, 23.721], [4.96, 1.147, 19.624], [0.71, 6.624, 19.8], [6.918, 7.95, 19.806], [3.087, 4.699, 18.002], [10.132, 6.599, 23.654], [4.885, 6.6, 23.676], [4.25, 0.754, 17.7], [10.44, 1.576, 19.572], [6.19, 6.208, 19.292], [1.571, 3.41, 17.335], [9.042, 3.138, 20.097], [9.9, 4.949, 19.474], [8.762, 3.099, 22.18], [2.384, 10.101, 18.34], [2.398, 1.35, 21.905], [10.173, 4.846, 21.702], [8.721, 6.797, 20.155], [2.4, 8.352, 21.907], [4.924, 4.853, 21.717], [3.486, 10.324, 20.054], [10.129, 10.104, 23.654], [7.645, 1.348, 21.902], [0.426, 8.758, 14.178], [10.104, 8.429, 19.532], [6.745, 5.488, 17.436], [5.39, 0.293, 16.32], [5.234, 1.432, 14.944], [6.696, 5.502, 11.983], [7.287, 0.603, 13.526], [1.581, 1.5, 18.14], [2.899, 5.307, 14.553], [8.92, 1.885, 16.145], [8.93, 9.257, 12.797], [4.889, 5.441, 14.331], [0.948, 5.95, 15.026], [4.768, 9.146, 15.894], [1.363, 0.753, 14.956], [5.803, 4.103, 17.904], [1.298, 7.717, 12.695], [0.635, 5.394, 17.558], [0.803, 3.467, 19.243], [8.833, 8.0, 14.219], [7.69, 0.186, 18.607], [1.972, 2.33, 15.581], [2.936, 7.131, 16.268], [10.02, 0.898, 15.174]]}, "structure_after_r2SCAN": {"cell_angstrom": [10.5, 10.5, 29.0], "elements": "O O O O O Si Si O O O O O O O Si O O Si O O O Si Si Si Si O O Si O O O Si O Si O O O O O O O Si O O O Si O Si O O Si Si O O Si O Si O O Si Si O O O Si O Si O O Si O Si Hf Hf Hf Hf Hf O O O O Hf O O Hf O Hf Hf Hf O O O O Hf O Hf O O O O O O O O O O O O O O O Hf Hf O Hf O Hf O O O Hf O Hf O O O O Hf O Hf O Hf Hf Hf O O O O O O O O O Hf Ti Ti O O O O Hg Ti O O O O Ti O Hg O O Ti Ti O O O", "tags": "1110111100111110000111101000101100000110110110000100000100101100011000012121212121222121221112221112222122112112122122121111221111112122122122111111111111111111111111", "positions_angstrom": [[8.094, 8.714, 18.522], [8.856, 6.288, 13.9], [2.457, 4.692, 9.918], [6.349, 4.383, 5.758], [6.86, 9.09, 9.033], [3.247, 5.404, 11.148], [6.431, 1.941, 14.051], [2.107, 6.125, 12.013], [3.03, 7.819, 6.11], [0.044, 4.913, 8.488], [10.366, 0.422, 9.768], [9.385, 1.425, 12.061], [7.547, 0.04, 10.98], [4.46, 6.444, 10.837], [4.155, 7.998, 16.826], [4.617, 9.996, 6.278], [5.6, 1.878, 5.764], [1.66, 4.864, 8.544], [2.139, 3.711, 7.512], [3.811, 4.138, 11.994], [6.823, 7.984, 11.316], [8.305, 0.252, 12.398], [2.635, 9.887, 9.048], [7.954, 4.515, 6.022], [6.106, 6.558, 10.883], [3.749, 8.804, 8.459], [10.024, 2.492, 7.444], [2.183, 3.877, 5.891], [4.951, 2.561, 10.209], [4.959, 3.397, 7.837], [1.69, 0.421, 13.223], [10.195, 1.74, 10.671], [3.728, 3.622, 5.461], [8.817, 10.15, 6.158], [9.662, 0.844, 5.426], [1.021, 2.878, 5.296], [1.15, 9.013, 8.456], [5.892, 2.777, 12.771], [6.54, 6.434, 9.319], [2.187, 6.271, 7.949], [8.426, 5.456, 17.963], [4.605, 2.754, 11.772], [5.723, 0.973, 8.236], [9.248, 8.638, 9.964], [3.206, 0.967, 8.69], [6.803, 7.678, 8.309], [1.872, 5.429, 5.483], [10.202, 9.527, 8.94], [5.679, 7.827, 7.14], [3.479, 8.462, 18.25], [5.149, 3.364, 6.209], [10.038, 2.383, 5.816], [9.385, 9.998, 7.659], [8.171, 4.303, 7.637], [5.798, 0.552, 6.654], [2.418, 10.061, 10.691], [9.48, 3.697, 8.385], [8.848, 3.365, 5.276], [1.25, 1.997, 11.136], [4.233, 8.568, 6.945], [7.69, 9.043, 10.418], [9.472, 2.974, 9.869], [7.244, 10.468, 6.275], [8.555, 5.945, 5.505], [9.135, 7.288, 6.225], [3.687, 1.474, 12.109], [4.592, 2.004, 8.744], [8.223, 7.359, 7.584], [0.26, 7.228, 6.402], [1.817, 6.752, 6.438], [8.934, 8.699, 5.423], [2.245, 0.853, 11.755], [0.732, 1.488, 23.332], [0.904, 8.079, 15.903], [3.327, 3.238, 22.248], [2.047, 6.696, 18.545], [8.575, 6.738, 22.224], [9.899, 3.492, 16.371], [2.21, 4.987, 21.952], [7.358, 5.294, 15.75], [7.455, 4.989, 21.94], [4.462, 4.894, 19.51], [4.697, 3.242, 23.721], [7.14, 10.232, 23.758], [5.992, 1.486, 23.344], [0.632, 10.242, 19.697], [3.328, 6.74, 22.245], [9.429, 5.548, 16.019], [8.573, 10.238, 22.223], [1.884, 3.236, 23.769], [9.086, 1.351, 17.965], [3.304, 6.465, 20.073], [6.978, 0.436, 16.773], [5.992, 4.988, 23.341], [9.942, 3.238, 23.699], [0.736, 4.985, 23.334], [5.952, 9.902, 19.439], [6.926, 7.9, 14.366], [9.413, 7.636, 16.057], [4.737, 1.494, 21.762], [4.737, 8.488, 21.761], [7.141, 6.738, 23.755], [1.882, 6.738, 23.761], [7.501, 2.673, 15.038], [7.456, 8.487, 21.937], [9.984, 1.491, 21.743], [8.7, 10.413, 20.146], [1.753, 10.053, 16.18], [9.985, 8.492, 21.744], [6.631, 1.793, 19.16], [5.371, 6.965, 16.928], [5.993, 8.485, 23.339], [6.573, 5.988, 13.974], [7.14, 3.239, 23.757], [0.736, 8.489, 23.332], [3.836, 3.088, 20.078], [3.325, 10.241, 22.244], [4.696, 10.241, 23.716], [0.835, 8.435, 17.976], [1.881, 10.239, 23.765], [4.776, 1.292, 19.664], [0.523, 6.764, 19.845], [6.733, 8.091, 19.861], [2.91, 4.834, 18.051], [9.943, 6.739, 23.699], [4.696, 6.74, 23.721], [4.064, 0.908, 17.74], [10.241, 1.703, 19.612], [6.006, 6.353, 19.344], [1.408, 3.531, 17.388], [8.854, 3.277, 20.132], [9.715, 5.077, 19.524], [8.573, 3.239, 22.224], [2.195, 10.239, 18.39], [2.209, 1.49, 21.949], [9.984, 4.986, 21.746], [8.528, 6.927, 20.2], [2.211, 8.492, 21.951], [4.735, 4.993, 21.761], [3.292, 10.472, 20.094], [9.94, 10.244, 23.698], [7.456, 1.487, 21.946], [0.322, 8.792, 14.161], [9.92, 8.564, 19.565], [6.577, 5.61, 17.473], [5.204, 0.422, 16.359], [5.126, 1.499, 14.924], [6.63, 5.551, 12.011], [7.234, 0.648, 13.527], [1.382, 1.624, 18.188], [2.769, 5.442, 14.59], [8.82, 1.986, 16.167], [8.84, 9.282, 12.776], [4.74, 5.565, 14.313], [0.821, 6.026, 15.111], [4.609, 9.266, 15.937], [1.269, 0.879, 14.974], [5.624, 4.235, 17.955], [1.208, 7.706, 12.741], [0.448, 5.502, 17.621], [0.621, 3.59, 19.288], [8.707, 8.046, 14.215], [7.487, 0.323, 18.644], [1.85, 2.442, 15.632], [2.767, 7.268, 16.297], [9.92, 0.989, 15.2]]}, "run_times": ["melt and quench of 2 cells with the learned potential PET-MAD, 64 runs (166 atoms): 3,304 to 5,383 s each on 4 vCPUs (AMD EPYC, Intel Xeon).", "r²SCAN relaxation, 123 runs (166 atoms): 114 to 1,283 s each on 16 vCPUs (AMD EPYC, Intel Xeon).", "HSE06 single point, 4 runs (166 atoms): 434 to 530 s each on 16 vCPUs (AMD EPYC)."]}